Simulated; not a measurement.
{"formula": "VW", "space_group": "Imma", "property": "optical response and colour of a metal", "method": {"name": "r²SCAN", "program": "dft", "known_error": "In our tests on 21 metals, its reflectance near 633 nm missed the measured one by 4 percentage points in the median, but by 19 to 28 in copper, TiN and AuAl₂, and in an earlier test by 38 in VN."}, "notes": ["The spectrum is that of independent particles, without local fields or spin–orbit coupling. The free electrons' damping isn't calculated, but taken as 0.1 eV. The transitions between bands are smeared by 0.1 eV, and their lifetimes, which would smooth peaks and dips, are left out.", "A reflectance is a flat surface's at normal incidence, and the colour is that of its mirror reflection in daylight. They and ε are means over polarisations. The film is free-standing and has that mean ε, and the sunlight is AM1.5G. The sphere is far smaller than the wavelength, and a value for a range is a mean over photon energy.", "The lowest plasmon is taken as the first energy at which ε₁ rises through zero with an ε₂ under 2, or under 5 if that zero is sharp."], "values": {"unscreened_plasma_energy_of_free_electrons_eV": 6.6, "least_unscreened_plasma_energy_over_polarisations_eV": 5.83, "polarisation_of_plasmon_and_onset": "along a", "lowest_plasmon_eV": null, "interband_onset_eV": null, "reflectance_percent": {"450 nm": 57, "550 nm": 55, "633 nm": 58, "650 nm": 59}, "permittivity_at_633_nm": {"ε1": -1.5, "ε2": 25}, "interband_ε2": {"0.5 eV": 81, "0.75 eV": 51, "1 eV": 36, "1.25 eV": 30, "1.5 eV": 28, "2 eV": 24, "3 eV": 21, "5 eV": 20}, "plasmonic_quality_−ε1/ε2_at_633_nm": 0.06, "colour_CIELAB": {"L*": 79, "a*": 2, "b*": -1, "C*": 2}, "sunlight_absorbed_by_an_opaque_piece_percent": 35, "daylight_through_a_10_nm_film_percent": 18, "width_of_hyperbolic_range_eV": 0.0, "absorption_of_a_small_sphere_in_water_um2_per_um3": {"400 to 700 nm": 11, "700 to 1350 nm": 4.3}, "mean_interband_ε2_from_800_to_2500_nm": 42}, "structure": {"cell": {"a": 3.077, "b": 4.302, "c": 8.763}, "sites": [["V", "4e", 0, 0.25, 0.1244], ["W", "4e", 0, 0.25, 0.6247]], "relaxed_in": "r²SCAN", "starting_structure": "a calculated one from the Open Quantum Materials Database"}, "ground_state": {"method": "r²SCAN", "program": "dft", "energy_above_hull_meV_per_atom": 0, "magnetic_order": "none"}, "notes_on_the_results": {"notes": ["The free electrons' plasma energy is 6.60 eV (7.1 along a, 6.8 along b and 5.8 along c). The plasmon is given for light polarised along a, where the crystal conducts best. That polarisation's ε₁ first rises through zero at 2.19 eV, but with an ε₂ of 24 that is too damped to count as a plasmon. That polarisation has no plasmon up to 24 eV.", "For light polarised along a, the ε₂ of the transitions between bands is already over 1 at 0.3 eV, the lowest energy that is looked at, so no onset is given.", "At 633 nm, depending on the polarisation, it reflects 59% along a, 58% along b and 57% along c, a contrast of 3 points by the unrounded values.", "The absorption of a small sphere of it in water has no strong, clear peak between 0.5 and 5 eV, but rises to 27 μm² per μm³ by 5 eV. The sphere's plasmon needs ε₁ near −3.5 and a small ε₂.", "From 2.69 eV to 4.01 eV, ε₁ is negative for one polarisation and positive for another, and that is the widest of several such stretches. But to count as hyperbolic it has to be larger in size than ε₂ in both, and no such range is 0.05 eV wide. Within that stretch it comes nearest at 3.72 eV, where ε is −1.4 + 18i along a, 1.9 + 20i along b and −1.8 + 18i along c."]}, "run_times": {"this_property": ["r²SCAN single point with independent-particle optics (4 atoms, 1,024 k-points, 67 bands, k·p interpolation between the k-points): 45 s on 4 vCPUs (AMD EPYC)."]}}